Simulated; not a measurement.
{"formula": "GaAl3As4", "space_group": "P-43m", "property": "effective masses", "method": {"name": "r²SCAN without spin–orbit coupling or phonons, as the bare bands' conductivity masses, averaged over each edge's carriers at 300 K", "program": "The DFT code and BoltzTraP2 26.3.1", "known_error": "In our tests against HSE06 with spin–orbit coupling, r²SCAN's mean masses were 8% off for the electrons of 12 semiconductors and 13% off for the holes of nine, which were mostly too light."}, "notes": ["The distance to the next band is the least at one k-point, among the states within 0.1 eV of the edge.", "Spin–orbit coupling splits a degenerate valence top, and in our tests on nine cubic crystals made the holes' density-of-states mass 1.8 times lighter.", "The remaining notes are on the crystal's structure and ground state.", "The gap in r²SCAN is typically 20 to 30% too narrow, by our tests."], "values": {"electron_mass_mₑ": 0.17, "electron_density_of_states_mass_mₑ": 0.16, "effective_density_of_conduction_states_at_300_K_per_cm3": 1.6e+18, "conduction_bottom_at": "R", "distance_to_the_next_conduction_band_eV": 1.0, "hole_mass_mₑ": 0.47, "hole_density_of_states_mass_mₑ": 1.9, "effective_density_of_valence_states_at_300_K_per_cm3": 6.3e+19, "valence_top_at": "Γ", "distance_to_the_next_valence_band_eV": 0.0}, "structure": {"cell": {"a": 5.677}, "sites": [["Ga", "1a", 0, 0, 0], ["Al", "3c", 0, 0.5, 0.5], ["As", "4e", 0.2504, 0.2504, 0.2504]], "relaxed_in": "r²SCAN", "starting_structure": "an ordered model of a disordered alloy, made by putting other elements into a structure from the Materials Project or the Crystallography Open Database and relaxing it with the learned potential PET-OMat"}, "ground_state": {"method": "r²SCAN", "program": "dft", "energy_above_hull_meV_per_atom": 3, "magnetic_order": "none"}, "notes_on_the_results": {"notes": ["Three bands meet at the valence top."]}, "run_times": {"this_property": ["r²SCAN single point with band energies, 3 runs (8 atoms, 54 k-points): from 5 s (bands at 20 k-points) to 10 s (bands at 150 k-points) on 4 vCPUs (AMD EPYC), summing to 24 s.", "r²SCAN single point with band energies, 3 runs (8 atoms, 54 k-points): from 7 s (bands at 244 k-points) to 13 s (bands at 320 k-points) on 16 vCPUs (AMD EPYC), summing to 31 s.", "BoltzTraP2, band interpolation and Boltzmann transport (8 atoms, 7 bands, 472 irreducible k-points): 16 s on 4 vCPUs (AMD EPYC).", "Together these used 11 vCPU-minutes."]}}